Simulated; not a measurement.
{"formula": "Mg2Pt6B", "space_group": "P4/mmm", "property": "plasma frequency and Fermi velocity", "method": {"name": "r²SCAN", "program": "The DFT code and BoltzTraP2 26.3.1", "known_error": "In our tests on 28 metals, its plasma frequencies missed the measured ones by 13% in the median and were mostly too high, most of all in the magnets Fe and FeSn, at 1.7 and 2.6 times the measured."}, "notes": ["BoltzTraP2 interpolated the bands from 942 irreducible k-points. The sums over the Fermi surface are at 300 K, without spin–orbit coupling. The plasma frequency is Drude's, unscreened. All electrons are taken to have one mean free path λ, which isn't calculated. Correlations that make electrons heavier are left out."], "values": {"plasma_frequency_eV": 3.67, "rms_fermi_velocity_1e5_m_per_s": 4.08, "resistivity_times_mean_free_path_1e-16_ohm_m2": 16.8, "lowest_plasma_frequency_eV": 3.46, "highest_plasma_frequency_eV": 4.04, "resistivity_times_mean_free_path_along_best_axis_1e-16_ohm_m2": 15.2, "resistivity_times_mean_free_path_along_worst_axis_1e-16_ohm_m2": 17.7}, "structure": {"cell": {"a": 4.142, "c": 7.767}, "sites": [["Mg", "2g", 0, 0, 0.2608], ["Pt", "2e", 0, 0.5, 0.5], ["Pt", "2f", 0, 0.5, 0], ["Pt", "2h", 0.5, 0.5, 0.2653], ["B", "1c", 0.5, 0.5, 0]], "relaxed_in": "r²SCAN", "starting_structure": "a calculated one, made by putting other elements into a structure from the Materials Project or the Crystallography Open Database and relaxing it with the learned potential PET-OMat"}, "ground_state": {"method": "r²SCAN", "program": "dft", "energy_above_hull_meV_per_atom": 89, "magnetic_order": "none"}, "notes_on_the_results": {"notes": ["The plasma frequency is 3.46 eV in the ab plane and 4.04 along c, with a root mean square of 3.67. On their own k-mesh, these sums have 0.46 states per eV and atom at the Fermi level.", "The resistivity times λ is 17.7 × 10⁻¹⁶ Ω m² in the ab plane and 15.2 along c, with a harmonic mean of 16.8.", "The remaining notes are on the crystal's structure and ground state.", "The crystal lies 89 meV per atom above another structure of this formula, one from Alexandria in space group Fm-3m."]}, "run_times": {"this_property": ["r²SCAN single point with band energies, 2 runs (9 atoms, 384 k-points): 15 s (bands at 65 k-points) and 24 s (bands at 147 k-points) on 4 vCPUs (AMD EPYC).", "r²SCAN single point with band energies, 5 runs (9 atoms, 384 k-points): from 12 s (bands at 369 k-points) to 20 s (bands at 320 k-points) on 16 vCPUs, summing to 76 s.", "BoltzTraP2, band interpolation and Boltzmann transport, 4 runs (9 atoms): from 4 s (6 bands, 65 irreducible k-points) to 8 s (7 bands, 942 irreducible k-points) on 4 vCPUs (Intel Xeon), summing to 22 s.", "Together these used 24 vCPU-minutes."]}}